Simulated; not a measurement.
{"formula": "YF3", "space_group": "Pm-3m", "property": "spin–orbit splittings at the band edges", "method": {"name": "r²SCAN with spin–orbit coupling", "program": "dft", "known_error": "In our tests on 11 semiconductors with no atom heavier than tellurium, r²SCAN's split-off energies were typically 5% under the measured ones (in Carrier and Wei, arXiv:cond-mat/0403409), while its gaps are usually too narrow, and its spin splittings have had only one test against measurement (Sakano et al., arXiv:1205.3005)."}, "notes": ["The bands, and so the gap, were made self-consistent with spin–orbit coupling, with no atom moved.", "The crystal has an inversion, which with time reversal keeps every level twofold, so no band's spins are split.", "The remaining notes are on the crystal's structure and ground state.", "A real form can lie above another if it is made at high pressure or temperature. DFT can also misrank two forms, as r²SCAN puts rutile above anatase, and hcp Co above bcc.", "The gap of a halide in r²SCAN is typically 25 to 35% too narrow, by our tests."], "structure": {"cell": {"a": 4.352}, "sites": [["Y", "1a", 0, 0, 0], ["F", "3d", 0.5, 0, 0]], "relaxed_in": "r²SCAN", "starting_structure": "a calculated one from the Alexandria database"}, "values": {"r²SCAN_gap_without_the_coupling_eV": 7.99, "r²SCAN_gap_with_the_coupling_eV": 7.98, "valence_top_at": "R", "conduction_bottom_at": "Γ", "valence_split_off_energy_eV": 0.031, "valence_spin_splitting_meV": 0, "valence_spin_splitting_coefficient_α_eV_Å": 0, "conduction_spin_splitting_meV": 0, "conduction_spin_splitting_coefficient_α_eV_Å": 0}, "ground_state": {"method": "r²SCAN", "program": "dft", "energy_above_hull_meV_per_atom": 111, "magnetic_order": "none"}, "notes_on_the_results": {"notes": ["Without the coupling, the valence edge at R is a threefold level. With it, the edge there is fourfold, counting spins, and a twofold level lies 31 meV lower, which is the split-off energy.", "Without the coupling, the conduction edge isn't a threefold level that lies clear of the other bands, so it gets no split-off energy.", "The remaining notes are on the crystal's structure and ground state.", "The crystal lies 111 meV per atom above another structure of this formula, a measured one (COD 4124705) in space group Pnma."]}, "run_times": {"this_property": ["r²SCAN+SOC single point with band energies (4 atoms, 108 k-points, with a search for the band edges over many further k-points): 5 s on 4 vCPUs (AMD EPYC)."]}}